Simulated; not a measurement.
{"formula": "PdS2", "space_group": "Pbca", "property": "the gap's shift by zero-point motion and by warming, and its slope", "method": {"name": "the gap with temperature, starting from the crystal as relaxed in r²SCAN+rVV10", "program": "VASP 6.6.1; our DFT code; the learned potential PET-OMAD", "settings": {"functional": "r2SCAN"}, "run_in": "r²SCAN", "in_general": "Second-order perturbation theory (Allen, Heine and Cardona, non-adiabatic) shifts the ground state's band edges by PBEsol's or r²SCAN's harmonic phonons, corrected for long polar waves. Thermal expansion comes from a learned potential, which relaxes the crystal itself, and its effect from the ground state's method. Anharmonicity, spin–orbit coupling and excitons are omitted. PBE's zero-point shifts mostly lie within 25% of measured ones (Miglio and others, 2020), and slopes are usually too gentle. A run that names no functional takes r²SCAN where the tool allows that for the crystal, and otherwise PBEsol. In our tests on 15 crystals, r²SCAN's zero-point shifts were 40% over measured ones at the median. PBEsol's shifts are ABINIT's or Quantum ESPRESSO 7.5's, with our own pseudopotentials. r²SCAN's are VASP's, from displaced supercells. Our scripts join the sums and work out α, the expansion, supercells' force constants and, outside ABINIT, the longest waves."}, "caution": "Some of these results are doubtful; see the notes after them.", "structure": {"cell": {"a": 5.479, "b": 5.562, "c": 7.512}, "sites": [["Pd", "4a", 0, 0, 0], ["S", "8c", 0.1049, 0.1104, 0.4175]], "relaxed_in": "r²SCAN+rVV10", "starting_structure": "a measured one from the Crystallography Open Database"}, "values": {"zero-point_shift_of_the_gap_with_r²SCAN's_phonons_in_meV": null, "shift_of_the_gap_at_300_K_from_the_static_crystal's_with_r²SCAN's_phonons_in_meV": null, "change_of_the_gap_with_temperature_near_300_K_with_r²SCAN's_phonons_in_meV/K": null, "change_of_the_gap_with_temperature_near_300_K_at_a_fixed_lattice_with_r²SCAN's_phonons_in_meV/K": null, "zero-point_shift_of_the_gap_at_a_fixed_lattice_with_r²SCAN's_phonons_in_meV": null, "shift_of_the_gap_at_300_K_at_a_fixed_lattice_with_r²SCAN's_phonons_in_meV": null, "band_gap_at_300_K_with_r²SCAN's_phonons_in_eV": null, "Fröhlich_coupling_α_of_the_more_strongly_coupled_carrier_with_r²SCAN's_phonons": null}, "notes_on_the_results": {"notes": ["The gap with temperature, by the non-adiabatic theory of Allen, Heine and Cardona in VASP, with r²SCAN's electrons and harmonic phonons in the ground state's own cell: not settled. In r²SCAN its gap is only 0.07 eV, which is under the 0.2 eV from which this project trusts the theory. What was calculated follows, but may be far off, and counts as no value. Between the ground state's band edges this calculation has a gap of 0.07 eV.", "At a fixed lattice, zero-point motion moves the valence edge (at Γ) by −3 meV and the conduction edge (at a point near k = (0.4, 0.46, 0)) by −30, and so the gap by −27. At 300 K these are −21, −72 and −51 meV.", "For comparison, the long-range field of polar phonons alone would bind a hole by 2 meV (α = 0.11, with ⟨√m⟩² = 0.87 electron masses), and an electron by 2 meV (α = 0.1, with ⟨√m⟩² = 0.54 electron masses). That is Fröhlich's αħω, with ε∞ = 12.5, ε₀ = 13.2 and a mean polar phonon of 17 meV. The Born charges and ε∞ are by perturbation theory in our DFT code, with r²SCAN.", "The phonons' mean energy is 30 meV. The atoms' root mean square displacements along one axis at 0 and 300 K are, in pm: S 5.0 and 10.3; Pd 3.9 and 10.4.", "The thermal expansion is left out, as the static cell or an expanded one came out with no gap.", "Without the expansion there are no totals. At a fixed lattice, the gap changes by −0.126 meV/K near 300 K. None of these shifts is settled.", "The phonons were calculated in one supercell, of 96 atoms and with one wave vector for its electrons, and interpolated to a mesh of 14×14×10, with a correction for longer polar waves. Halving that mesh moves the shifts at 0 and 300 K by 1 and 2 meV, and the slope by 0.01 meV/K. The conduction edge's shift was taken 0.05 Å⁻¹ from it, at the nearest point that the sums' meshes hold, which makes it less sure. The gap is narrower than any on which the supercell's one wave vector has been tested, so that may screen the vibrations wrongly."]}, "run_times": {"this_calculation": ["Our DFT code, r²SCAN single point (12 atoms, 96 k-points): 10 s on 4 vCPUs (Intel Xeon).", "Our DFT code, r²SCAN DFPT permittivity and Born charges with their ground state (12 atoms, 96 k-points, 384-point k-mesh for the field's response in a reduced basis): 1.8 min on 16 vCPUs (Intel Xeon).", "The learned potential PET-OMAD, relaxation, and quasi-harmonic phonons in supercells (12-atom unit cell): 1.7 min on 4 vCPUs (AMD EPYC).", "Our DFT code, r²SCAN+rVV10 single point, 4 runs (12 atoms, 200 k-points): 13 to 22 s each on 4 vCPUs (Intel Xeon), summing to 75 s.", "Our DFT code, r²SCAN+rVV10 single point with band energies, 4 runs (12 atoms): from 13 s to 33 s (both of those: 200 k-points, bands at 175 k-points) on 16 vCPUs (Intel Xeon), summing to 93 s.", "Our DFT code, r²SCAN+rVV10 single point with band energies, 2 runs (12 atoms, 96 k-points, bands at 1 k-point): 15 to 19 s each on 4 vCPUs (AMD EPYC)."]}}